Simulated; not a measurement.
{"formula": "Sr3CaSb2S", "space_group": "Immm", "property": "electronic permittivity and Born charges", "method": {"name": "HSE06 perturbation theory, with the ions held, on the structure from r²SCAN+rVV10", "program": "dft", "known_error": "In our tests of HSE06 on 19 crystals without moments, the electronic permittivity was typically 2% from the measured one, and at worst 35% too low."}, "notes": ["The indices and the reflectance, at normal incidence, hold well below the gap and above the vibrations, and the polarisability is by Clausius and Mossotti's relation. A single permittivity is a mean over directions, and the single index and the reflectance follow from the mean electronic permittivity. The principal indices are listed lowest first, and the birefringence is their spread.", "Tensors have x along a and y in the plane of a and b, and a Born tensor is that of the atom at its site's listed position, with a row for each direction of the field. An element's sites are numbered in the structure's order.", "The structure's stability wasn't tested in HSE06.", "The values leave out spin–orbit coupling.", "The remaining notes are on the crystal's structure and ground state.", "Without spin–orbit coupling, a narrow gap in r²SCAN+rVV10 of a compound of Sb, Te, Hg or Tl can be too wide as well as too narrow.", "With spin–orbit coupling a gap in r²SCAN+rVV10 is usually too narrow, so it needn't be nearer the real one than the gap without."], "caution": "Some of these results are doubtful; see the notes after them.", "values": {"electronic_permittivity": 7.71, "refractive_index": 2.78, "principal_refractive_indices": [2.701, 2.799, 2.831], "birefringence": 0.13, "reflectance_below_the_gap": 0.221, "electronic_polarisability_Å3_per_formula_unit": 39.9, "electronic_permittivity_tensor": [[7.83, 0, 0], [0, 8.02, 0], [0, 0, 7.3]], "born_charges_e": [{"site": "Sr1", "mean": 2.25, "tensor": [[2.76, 0, 0], [0, 2.02, 0], [0, 0, 1.98]]}, {"site": "Sr2", "mean": 2.44, "tensor": [[2.39, 0, 0], [0, 2.51, 0], [0, 0, 2.42]]}, {"site": "Ca", "mean": 2.36, "tensor": [[2.17, 0, 0], [0, 2.9, 0], [0, 0, 2.0]]}, {"site": "Sb", "mean": -3.25, "tensor": [[-3.25, 0, 0], [0, -3.39, 0], [0, 0, -3.1]]}, {"site": "S", "mean": -3.0, "tensor": [[-3.23, 0, 0], [0, -3.16, 0], [0, 0, -2.6]]}]}, "structure": {"cell": {"a": 5.209, "b": 5.393, "c": 17.2}, "sites": [["Sr", "2a", 0, 0, 0], ["Sr", "4j", 0.5, 0, 0.3239], ["Ca", "2c", 0.5, 0.5, 0], ["Sb", "4j", 0.5, 0, 0.1327], ["S", "2d", 0.5, 0, 0.5]], "relaxed_in": "r²SCAN+rVV10", "starting_structure": "a calculated one from the Alexandria database"}, "ground_state": {"method": "r²SCAN+rVV10", "program": "dft", "energy_above_hull_meV_per_atom": 77, "magnetic_order": "none"}, "notes_on_the_results": {"notes": ["Where the gap without exact exchange is narrow or closed, as it is here, HSE06's electronic permittivity can be far off."]}, "run_times": {"this_property": ["HSE06 single point (7 atoms, 36 k-points): 22 s on 16 vCPUs (Intel Xeon).", "HSE06 DFPT permittivity and Born charges with their ground state (7 atoms, 36 k-points, 864-point k-mesh for the field's response in a reduced basis, 2,048-point k-mesh for the sum of the electric susceptibility, 18-point k-mesh for the exact exchange in that response): 38 min on 32 vCPUs (Intel Xeon).", "Together these used 21 vCPU-hours."]}}